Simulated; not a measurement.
{"formula": "TlBiTe2", "space_group": "R-3m", "property": "Seebeck coefficient against doping and temperature", "of": {"carriers": "holes"}, "method": {"name": "Boltzmann equation at a constant relaxation time, on HSE06's bands with spin–orbit coupling, as our own script fitted them to its levels and r²SCAN's", "program": "The DFT code and BoltzTraP2 26.3.1", "known_error": "In our tests on five undoped semimetals at 300 K, it had the wrong sign in two, and missed the measured coefficients by 8 to 79 μV/K, while it gave another, Fe₂VAl, a false gap of about 1 eV. In later tests with the DFT code on ScAs and WSi₂, whose bands overlap by over 1 eV, it had the right signs, and missed their small coefficients by up to 7 μV/K. In our tests on 16 doped crystals with gaps under 1 eV in r²SCAN, it missed 66 measured coefficients by 20 μV/K in the median, and nine in ten by under 70."}, "notes": ["BoltzTraP2 interpolated the bands from 387 k-points that symmetry leaves distinct, and misses further points near the edges by about 1 meV.", "Each mass is that of one parabolic band with as many holes and the same conductivity or Seebeck coefficient. Those are of the holes alone, and count the undoped crystal's own among them.", "The values without an axis are for grains of all orientations side by side.", "While one sign of carrier conducts, the coefficient depends on how the relaxation time changes with energy, and not on its length. The second set of values has scattering in proportion to the density of states, which in doped crystals missed measurements by more, nearly always falling short, and sometimes had the wrong sign.", "Doping only moves the Fermi level in the static crystal's bands, which is crude at 10²¹ per cm³. Phonon drag and polarons are left out, and whether the crystal can be so doped or so heated isn't calculated.", "The remaining notes are on the crystal's structure and ground state.", "Without spin–orbit coupling, the gap in r²SCAN+rVV10 of a compound of Pb, Bi or Po can be far wider than the real one, as it is in PbTe and Bi₂Te₃.", "With spin–orbit coupling a gap in r²SCAN+rVV10 is usually too narrow, so it needn't be nearer the real one than the gap without."], "caution": "Some of these results are doubtful; see the notes after them.", "values": {"net_doping_per_cm3": [1e+18, 1e+19, 1e+20, 1e+21], "seebeck_coefficient_microvolt_per_K": {"300 K": [137, 171, 73, 38], "600 K": [25, 125, 140, 74], "900 K": [1, 40, 172, 104]}, "seebeck_coefficient_with_scattering_by_density_of_states_microvolt_per_K": {"300 K": [37, 95, 6, 0], "600 K": [-12, 33, 37, 1], "900 K": [-22, -10, 41, 7]}, "seebeck_coefficient_by_axis_microvolt_per_K": {"a": {"300 K": [122, 171, 74, 33], "600 K": [24, 124, 140, 66], "900 K": [2, 40, 169, 97]}, "c": {"300 K": [190, 172, 69, 54], "600 K": [27, 129, 140, 94], "900 K": [-2, 39, 181, 124]}}, "conductivity_over_relaxation_time_1e18_per_ohm_m_s": {"300 K": [0.61, 2.4, 16, 86], "600 K": [2.8, 3.2, 14, 84], "900 K": [6.8, 6.9, 13, 79]}, "conductivity_over_relaxation_time_by_axis_1e18_per_ohm_m_s": {"a": {"300 K": [0.71, 2.7, 18, 94], "600 K": [3.2, 3.7, 16, 91], "900 K": [7.6, 7.7, 15, 85]}, "c": {"300 K": [0.4, 1.8, 12, 70], "600 K": [2.0, 2.3, 10, 70], "900 K": [5.0, 5.1, 9.9, 68]}}, "undoped_seebeck_coefficient_microvolt_per_K": {"300 K": 53, "600 K": 10, "900 K": -3}, "undoped_seebeck_coefficient_with_scattering_by_density_of_states_microvolt_per_K": {"300 K": -17, "600 K": -18, "900 K": -23}, "undoped_seebeck_coefficient_by_axis_microvolt_per_K": {"a": {"300 K": 36, "600 K": 10, "900 K": -2}, "c": {"300 K": 119, "600 K": 11, "900 K": -6}}, "undoped_conductivity_over_relaxation_time_1e18_per_ohm_m_s": {"300 K": 0.53, "600 K": 2.8, "900 K": 6.8}, "undoped_conductivity_over_relaxation_time_by_axis_1e18_per_ohm_m_s": {"a": {"300 K": 0.64, "600 K": 3.2, "900 K": 7.7}, "c": {"300 K": 0.32, "600 K": 2.0, "900 K": 5.0}}, "undoped_carriers_of_each_sign_per_cm3": {"300 K": 1.2e+18, "600 K": 7.7e+18, "900 K": 2.4e+19}, "fermi_level_below_the_valence_band_top_eV": {"300 K": [-0.03, 0.03, 0.16, 0.41], "600 K": [-0.04, -0.01, 0.13, 0.39], "900 K": [-0.05, -0.04, 0.08, 0.37]}, "conductivity_mass_in_electron_masses": {"300 K": [0.11, 0.12, 0.18, 0.33], "600 K": [0.16, 0.16, 0.2, 0.34], "900 K": [0.21, 0.21, 0.23, 0.36]}, "seebeck_mass_in_electron_masses": {"300 K": [0.35, 0.37, 0.54, 1.3], "600 K": [0.47, 0.48, 0.62, 1.3], "900 K": [0.65, 0.66, 0.74, 1.3]}, "highest_power_factor_over_relaxation_time_1e10_W_per_m_K2_s": {"300 K": 13, "600 K": 45, "900 K": 87}, "doping_at_that_power_factor_per_cm3": {"300 K": 1e+21, "600 K": 1e+21, "900 K": 1e+21}, "seebeck_coefficient_at_that_power_factor_microvolt_per_K": {"300 K": 38, "600 K": 74, "900 K": 104}, "with_a_coefficient_of_at_least_100_microvolt_per_K": {"highest_power_factor_over_relaxation_time_1e10_W_per_m_K2_s": {"300 K": 8.0, "600 K": 34}, "doping_at_that_power_factor_per_cm3": {"300 K": 4e+19, "600 K": 3e+20}, "seebeck_coefficient_at_that_power_factor_microvolt_per_K": {"300 K": 101, "600 K": 100}}, "gap_of_these_bands_eV": 0.05}, "structure": {"cell": {"a": 4.522, "c": 23.504}, "sites": [["Tl", "3a", 0, 0, 0], ["Bi", "3b", 0, 0, 0.5], ["Te", "6c", 0, 0, 0.242]], "relaxed_in": "r²SCAN+rVV10", "starting_structure": "a calculated one from the Materials Project"}, "ground_state": {"method": "r²SCAN+rVV10", "program": "dft", "energy_above_hull_meV_per_atom": 0, "magnetic_order": "none"}, "notes_on_the_results": {"notes": ["The bands are r²SCAN's, corrected by a fit to HSE06's own levels at 53 k-points. Near the edges the fit misses a point that is left out of it by about 1 meV, on average.", "The bands have a gap of 0.05 eV, against a gap of 0.06 eV in r²SCAN with spin–orbit coupling. A narrow gap or an overlap can change much with the method, and these results with it.", "Within 0.3 eV of their top, the valence bands have maxima at a point near k = (0.13, 0, 1.12) (6 valleys), at Γ (one valley, 0.20 eV lower) and at the zone-boundary point k = (0, 0.5, 1) (3 valleys, 0.29 eV lower). Here k is in the reciprocal axes of the conventional cell. Valleys with a barrier of under 15 meV between them count as one.", "The undoped crystal's own electrons and holes change the coefficient by 10 μV/K or more up to 10¹⁸ per cm³ at 300 K, up to 10¹⁹ at 600 K and up to 10²⁰ at 900 K, and the second set's often at heavier doping and lower temperature too. Those values hang on the gap, and on giving electrons and holes the same relaxation time.", "The undoped values hang on the gap, and the coefficient above all on the assumption that electrons and holes have the same relaxation time. At 300 and 600 K the two sets disagree even in its sign, so the bands alone don't settle it.", "The highest power factor is sought among the dopings of 10¹⁷ to 10²¹ per cm³ that give the coefficient the carriers' own sign, and leave the Fermi level within 0.5 eV of the gap. At 300, 600 and 900 K it is still rising at one of those limits. At 300 and 600 K its coefficient is under 100 μV/K in size, so the carriers' own conduction of heat would leave a poor thermoelectric."]}, "run_times": {"this_property": ["r²SCAN single point, 2 runs (4 atoms): 7 s (64 k-points) and 10 s (256 k-points) on 4 vCPUs (AMD EPYC).", "r²SCAN single point with band energies, 3 runs (4 atoms, 196 k-points): from 5 s (bands at 11 k-points) to 15 s (bands at 98 k-points) on 4 vCPUs (AMD EPYC), summing to 27 s.", "r²SCAN+SOC single point with band energies, 3 runs (4 atoms, 196 k-points): from 10 s (bands at 4 k-points) to 15 s (bands at 35 k-points) on 4 vCPUs (AMD EPYC), summing to 37 s.", "r²SCAN+SOC single point with band energies, 3 runs (4 atoms, 196 k-points): from 11 s (bands at 124 k-points) to 14 s (bands at 186 k-points) on 16 vCPUs (AMD EPYC), summing to 36 s.", "Gaussian-process model of a hybrid's correction to the bands, 3 runs: 1 to 2 s each on 4 vCPUs (AMD EPYC), summing to 4 s.", "HSE06+SOC single point with band energies, 2 runs (4 atoms, 49 k-points, light settings): 67 s (bands at 20 k-points) and 80 s (bands at 25 k-points) on 16 vCPUs (AMD EPYC).", "BoltzTraP2, band interpolation and Boltzmann transport (4 atoms, 4 bands, 387 irreducible k-points): 13 s on 4 vCPUs (AMD EPYC).", "BoltzTraP2, band interpolation and search for valleys (4 atoms, 4 bands, 387 irreducible k-points): 12 s on 4 vCPUs (AMD EPYC).", "Together these used 56 vCPU-minutes."]}}